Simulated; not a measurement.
{"formula": "CaSO4·2H2O", "space_group": "C2/c", "property": "quasiparticle band gap", "method": {"name": "G₀W₀ from r²SCAN, without phonons or spin–orbit coupling", "program": "dft", "known_error": "In our tests on 11 crystals to which it gave over 7 eV, G₀W₀ from r²SCAN missed the measured band gap by 0.45 eV on average and by up to 0.9, and was too wide in all five oxides and too narrow in three of four fluorides."}, "notes": ["Excitons absorb light below this gap: by some tens of meV in a covalent semiconductor, by up to several tenths of an eV in an oxide, and by 1 to 4 eV where molecular ions or separate groups, such as NO₂⁻ or VO₄³⁻, hold them.", "The DFT code gives the quasiparticle levels, and our own scripts extrapolate them in plane waves and k-points and interpolate them onto a denser mesh of k-points.", "Coordinates of k are in the reciprocal axes of the conventional cell."], "caution": "Some of these results are doubtful; see the notes after them.", "structure": {"cell": {"a": 6.224, "b": 15.019, "c": 5.647, "beta": 115.06}, "sites": [["Ca", "4e", 0, 0.1681, 0.25], ["H", "8f", 0.2366, 0.4133, 0.244], ["H", "8f", 0.2492, 0.0024, 0.5886], ["S", "4e", 0, 0.6731, 0.25], ["O", "8f", 0.0866, 0.2712, 0.5929], ["O", "8f", 0.2036, 0.3827, 0.9205], ["O", "8f", 0.2195, 0.0662, 0.5775]], "relaxed_in": "r²SCAN+rVV10", "starting_structure": "a measured one from the Crystallography Open Database"}, "values": {"band_gap_eV": 9.66, "gap_type": "direct, or nearly so", "valence_top_at": "Γ", "conduction_bottom_at": "Γ", "least_direct_gap_eV": 9.66, "numerical_error_eV": 0.1, "quasiparticle_weight_at_valence_top": 0.81, "quasiparticle_weight_at_conduction_bottom": 0.88, "gap_between_the_same_states_in_r²SCAN_eV": 6.67, "gap_between_the_same_states_with_bare_exchange_eV": 16.5}, "ground_state": {"method": "r²SCAN+rVV10", "program": "dft", "energy_above_hull_meV_per_atom": 2, "band_gap_eV": 6.56, "magnetic_order": "none"}, "notes_on_the_results": {"notes": ["G₀W₀ starts from r²SCAN without rVV10, whose gap on this structure is 6.66 eV.", "Other k-points, in another valley or along a flat band, lie so near an edge in energy that whether the gap is direct is too close to tell. Taken at face value, the valence band is about as high at the zone-boundary point k = (0, 1, 0) as at Γ.", "On 24 k-points, with the screening and the empty bands cut off at 100 eV, G₀W₀'s gap is an unconverged 9.04 eV. Extrapolating the mesh, from 12 and 24 points, changes that by −0.01 eV. Extrapolating the basis, by runs with harder PAW files and cutoffs of up to 260 eV on a coarser mesh, and by a remainder that is fitted to higher cutoffs in small cells, changes it by +0.63 eV. The numerical error is about ±0.10 eV, mostly from the basis.", "Leaving out phonons usually makes so wide a gap wider than the real one, but G₀W₀ itself can fall short here, and the two errors then partly cancel: against measured gaps with the phonons' narrowing removed, G₀W₀ from r²SCAN was 0.3 eV too narrow in MgO and 0.9 in LiF.", "The remaining notes are on the crystal's structure and ground state.", "Learned potentials relaxed some other structures of this formula and put them higher, and DFT didn't calculate them, so one may still be lower."]}, "run_times": {"this_property": ["G₀W₀@r²SCAN quasiparticle energies with their ground state, 4 runs (24 atoms): from 16 s (3 k-points, 640 bands, 105 eV screening cutoff) to 57 s (12 k-points, 599 bands, 100 eV screening cutoff) on 4 vCPUs (Intel Xeon), summing to 2.2 min.", "G₀W₀@r²SCAN quasiparticle energies with their ground state, 2 runs (24 atoms): 14 s (24 k-points, 599 bands, 100 eV screening cutoff) and 23 s (3 k-points, 2,332 bands, 260 eV screening cutoff) on 16 vCPUs (AMD EPYC).", "r²SCAN+rVV10 single point with band energies (24 atoms, 40 k-points, bands at 9 k-points): 10 s on 4 vCPUs (Intel Xeon).", "Together these used 19 vCPU-minutes."]}}